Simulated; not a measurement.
{"formula": "PbCdIn2Cl6", "space_group": "P4mm", "property": "Bader charges", "method": {"name": "r²SCAN+rVV10, with Bader's analysis of the density", "program": "our DFT code", "known_error": "In our tests on over 100 crystals, our DFT code's and VASP's mean charges of an element differed by 0.01 e in the median, and by about 0.3 e at most, in perchlorates, where our DFT code's match a calculation with all the electrons."}, "notes": ["A Bader charge is not an oxidation state: in a salt it's usually smaller, and in an alloy it also counts how the atoms share the space.", "Our own script averages the atoms' charges, and gives any maximum of the density on a bond between two like atoms of a non-metal or metalloid to those atoms.", "The values leave out spin–orbit coupling.", "The remaining notes are on the crystal's structure and ground state.", "Without spin–orbit coupling, the gap in r²SCAN+rVV10 of a halide of Tl or Pb is typically about 10% too narrow.", "With spin–orbit coupling a gap in r²SCAN+rVV10 is usually too narrow, so it needn't be nearer the real one than the gap without."], "values": {"mean_charges_e": {"Pb": 1.34, "Cd": 1.22, "In": 0.82, "Cl": -0.7}, "mean_basin_volumes_Å3": {"Pb": 24.0, "Cd": 16.7, "In": 37.1, "Cl": 32.5}}, "structure": {"cell": {"a": 7.413, "c": 5.686}, "sites": [["Pb", "1a", 0, 0, 0], ["Cd", "1b", 0.5, 0.5, 0.005], ["In", "2c", 0.5, 0, 0.5717], ["Cl", "1a", 0, 0, 0.4882], ["Cl", "1b", 0.5, 0.5, 0.4371], ["Cl", "4d", 0.2623, 0.2623, 0.8876]], "relaxed_in": "r²SCAN+rVV10", "starting_structure": "a calculated one from the Alexandria database"}, "ground_state": {"method": "r²SCAN+rVV10", "program": "our DFT code", "energy_above_hull_meV_per_atom": 93, "magnetic_order": "none"}, "run_times": {"this_property": ["Our DFT code, r²SCAN+rVV10 single point with Bader charges (10 atoms, 175 k-points): 40 s on 4 vCPUs (Intel Xeon)."]}}